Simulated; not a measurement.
{"formula": "ThPtSn", "space_group": "F-43m", "property": "lattice thermal conductivity", "of": {"temperature_K": 600}, "method": {"name": "the phonons' Boltzmann equation with three-phonon, four-phonon and isotope scattering, and wave-like tunnelling between branches, on forces from r²SCAN", "program": "The DFT code, phono3py 4.13 and FourPhonon 1.3, with our own scripts for the force constants", "known_error": "In our test of r²SCAN near 300 K on 44 crystals that are bonded in three dimensions, it lay typically 13% above single crystals' measured values and 50% above polycrystals', and one in ten was off by a factor of 2."}, "notes": ["The crystal is taken as perfectly ordered, and any mixing of its elements on one kind of site, as in a solid solution, would usually lower the conductivity, and greatly if their masses differ widely.", "The conductivity is a mean over directions, for the perfect lattice as it is at 0 K, whether or not that survives to this temperature.", "The force constants were fitted to the forces in 78 randomly displaced supercells, with Born charges found by perturbation theory with r²SCAN.", "The strongest bonds set the cubic forces' share, which says little of a loosely held atom.", "The carriers' medians are weighted by the heat that each mode carries, and that of the free path needn't be the product of the other two. These medians follow whichever modes still carry the heat, so more scattering can raise them.", "Branches are counted from the lowest at each wavevector.", "The phonons' mesh has 4,913 wavevectors, and a listed mode's share of the heat is that of all its equivalent wavevectors together. The modes nearest Γ also stand for the longer waves that the mesh misses, so their shares, and those of the lowest frequencies, depend on the mesh. The four-phonon rates are sampled at random, so the lifetime and share of a mode that is scattered mostly that way can be far off.", "Tunnelling between branches is in the conductivity, and is left out of the shares of the heat and of the medians.", "Wavevectors q are in the reciprocal axes of the conventional cell.", "The vibrations are calculated without spin–orbit coupling, which can shift them with such heavy atoms.", "The remaining notes are on the crystal's structure and ground state.", "In an intermetallic compound, boride, carbide or silicide of a transition metal, the gap in r²SCAN can be too wide as well as too narrow.", "With spin–orbit coupling a gap in r²SCAN is usually too narrow, so it needn't be nearer the real one than the gap without."], "values": {"conductivity_W_per_m_K": 1.9, "isotopically_pure_conductivity_W_per_m_K": 2.0, "conductivity_in_100_nm_grains_W_per_m_K": 1.5, "frequency_below_which_heat_is_carried_in_100_nm_grains_cm-1": {"50%": 61, "90%": 132}, "percent_of_heat_by_the_lowest_three_branches_in_100_nm_grains": 61, "lattice_thermal_diffusivity_mm2_per_s": 1.2, "isochoric_heat_capacity_MJ_per_m3_K": 1.57, "heat_carriers": {"median_free_path_nm": 8.6, "median_speed_km_per_s": 1.7, "median_lifetime_ps": 4.9, "percent_of_heat_capacity_that_carries_half_the_heat": 2.4}, "frequency_below_which_heat_is_carried_cm-1": {"50%": 48, "90%": 129}, "percent_of_heat_by_frequency_cm-1": {"0 to 20": 16, "20 to 40": 25, "40 to 60": 18, "60 to 80": 8, "80 to 100": 6, "100 to 120": 15, "120 to 140": 9, "over 140": 3}, "percent_of_heat_by_branch": {"1": 14, "2": 23, "3": 32, "4": 5, "5": 8, "6": 8, "7 to 9": 11}, "modes_that_carry_the_most_heat": [{"branch": 3, "at": "q = (2/17, 0, 0)", "equivalent_wavevectors": 6, "frequency_cm-1": 23, "speed_km_per_s": 4.0, "lifetime_ps": 79, "percent_of_heat": 7.3}, {"branch": 3, "at": "q = (1/17, 1/17, 1/17)", "equivalent_wavevectors": 8, "frequency_cm-1": 19, "speed_km_per_s": 3.8, "lifetime_ps": 32, "percent_of_heat": 3.9}, {"branch": 3, "at": "q = (3/17, 1/17, 1/17)", "equivalent_wavevectors": 24, "frequency_cm-1": 37, "speed_km_per_s": 3.6, "lifetime_ps": 13, "percent_of_heat": 3.1}, {"branch": 2, "at": "q = (2/17, 2/17, 0)", "equivalent_wavevectors": 12, "frequency_cm-1": 18, "speed_km_per_s": 2.1, "lifetime_ps": 58, "percent_of_heat": 2.6}, {"branch": 2, "at": "q = (1/17, 1/17, 1/17)", "equivalent_wavevectors": 8, "frequency_cm-1": 11, "speed_km_per_s": 2.1, "lifetime_ps": 65, "percent_of_heat": 2.4}, {"branch": 1, "at": "q = (1/17, 1/17, 1/17)", "equivalent_wavevectors": 8, "frequency_cm-1": 11, "speed_km_per_s": 2.1, "lifetime_ps": 65, "percent_of_heat": 2.4}, {"branch": 2, "at": "q = (3/17, 3/17, 1/17)", "equivalent_wavevectors": 24, "frequency_cm-1": 27, "speed_km_per_s": 2.0, "lifetime_ps": 25, "percent_of_heat": 1.6}, {"branch": 3, "at": "q = (2/17, 2/17, 0)", "equivalent_wavevectors": 12, "frequency_cm-1": 31, "speed_km_per_s": 3.6, "lifetime_ps": 12, "percent_of_heat": 1.6}], "heat_capacity_weighted_anharmonic_linewidth_percent_of_frequency": 2.8, "cubic_forces_at_classical_thermal_displacements_percent_of_harmonic": 20, "four_phonon_percent_of_heat_carrying_phonons_scattering": 18, "tunnelling_percent_of_conductivity": 6}, "structure": {"cell": {"a": 6.797}, "sites": [["Th", "4a", 0, 0, 0], ["Pt", "4c", 0.25, 0.25, 0.25], ["Sn", "4b", 0.5, 0.5, 0.5]], "relaxed_in": "r²SCAN", "starting_structure": "a calculated one from the Materials Project"}, "ground_state": {"method": "r²SCAN", "program": "dft", "energy_above_hull_meV_per_atom": 0, "magnetic_order": "none"}, "notes_on_the_results": {"notes": ["The conductivity would be 22% higher without four-phonon scattering, and unchanged in the relaxation-time approximation.", "Our own correction for the longest sound waves, which phono3py's mesh samples poorly, gives 8% of the conductivity.", "The grains' walls are taken to scatter every phonon. The conductivity in grains includes 0.11 W/(m K) of tunnelling, which was calculated again with the walls' scattering added to the modes' widths.", "Tunnelling isn't calculated again for the mean values without four-phonon scattering and with one isotope of each element, but is held at 0.11 W/(m K).", "By the fitted force constants, the lowest optical mode at Γ is 108 cm⁻¹, with 62% of its kinetic energy on Pt, 23% on Sn and 15% on Th; and the lowest mode of the waves that double the cell, at L, is 60 cm⁻¹, moving the atoms mostly across the wavevector, with 68% of its kinetic energy on Pt and 29% on Th. A mode can be low because its atoms are heavy, so these shares needn't show which atom is held most loosely.", "A separate calculation of its harmonic spectrum, by frozen waves, found no imaginary mode at its own wavevectors."]}, "run_times": {"this_property": ["Drawing of randomly displaced supercells: 1 s on 4 vCPUs (AMD EPYC).", "r²SCAN single point, 64 runs: from 17 s (18 atoms, 12 k-points) to 38 s (30 atoms, 2×2×2 k-mesh) on 4 vCPUs (AMD EPYC), summing to 30 min.", "r²SCAN single point, 18 runs: from 12 s (27 atoms, 16 k-points) to 29 s (30 atoms, 30 k-points) on 16 vCPUs (AMD EPYC), summing to 5.2 min.", "r²SCAN DFPT permittivity and Born charges with their ground state (3 atoms, 7×7×7 k-mesh, 12×12×12 k-mesh for the density and further k-points of its own for the field's response): 35 s on 4 vCPUs (AMD EPYC).", "phono3py and FourPhonon, phonon Boltzmann transport with three-phonon scattering and randomly sampled four-phonon processes, after a fit of force constants to given forces (3 atoms, 4,913 three-phonon q-points): 83 s on 16 vCPUs (AMD EPYC).", "Together these used 3.8 vCPU-hours."]}}